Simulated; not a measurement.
{"material": "amorphous Sr₀.₈Mg₀.₂O₁ on GaN", "family": "amorphous insulators on GaN and silicon carbide", "design": {"channel": "GaN", "host": "Sr", "guest": "Mg", "share": 0.2, "nitrogen": 0}, "what": "one cell of amorphous Sr₀.₈Mg₀.₂O₁", "formula": "Mg11Sr44O55", "method": "Quenched from the melt with the learned potential PET-MAD, which also gave the vibrations, and relaxed with its cell in r²SCAN (our DFT code). The gap with vibrations is from one snapshot, so its difference from the gap at rest is noisy. A gap is at Γ. It passes over one filled level for every 20 anions, and up to as many empty ones that are spread over fewer than ten atoms. Our DFT code is version 0.2.0, and VASP is version 6.6.1, in our patched build r10. PET-MAD gives forces in two ways, as the gradient of its energy and by a quicker direct prediction, which needn't agree with it. This cell was quenched with the gradient, and the glasses in the method's own check against measurements with the direct forces. The optical permittivity is from r²SCAN in VASP.", "check_against_measurements": {"summary": "Barriers for holes were compared with 18 photoemission values from three groups, mostly of simple oxides on GaN. A change of insulator within one group's values was 0.63 eV off, against 1.03 eV for predicting no change, but among the metal oxides alone it was hardly better than predicting no change. Barriers for electrons failed the same check (1.6 eV off, no better than no change), and oxynitrides, the interface's own dipole and the other properties are unchecked.", "properties": {"barrier for holes": {"bar": "missed, with an error in a change of 0.63 eV, where 0.5 was allowed and predicting no change gives 1.03", "least_change_taken_as_resolved": "0.65 eV"}}, "failed": {"barrier for electrons": "an error in a change of 1.63 eV, against a bar of 0.50 and 1.60 for predicting no change"}}, "known_limit": "Against 12 measured cases on GaN and SiC, ten of this method's conduction edges were within about 0.8 eV, as often high as low. MgO's was about 3 eV too low, and that of an oxide of Al and Ti 1.5 eV too high. So a change in the barrier for electrons between insulators was no better than predicting none.", "caveats": ["By our own rule, a cell is partly crystallised if its cations' strongest Bragg peak is over half a perfect crystal's. Glassy ones have 0.15 to 0.4 of it, and some lie between.", "The hybrid's gaps of these glasses can miss those of real films by about 2 eV either way. Silica's is 9.9 eV against a measured 8.9 (Afanas'ev and Stesmans, 2000), and MgO's barriers on GaN are 2.3 eV for holes and 0.1 for electrons, against a measured 1.2 and 2.8 (Supardan and colleagues, 2019)."], "quench_ps": 13.8, "partly_crystallised": false, "density_g_cm3": 4.069, "optical_permittivity_zz": 3.193, "gap_ev": {"r2scan": 2.766, "hse06": 3.69, "dielectric_dependent_pbe0": 4.952, "dielectric_dependent_pbe0_with_vibrations": 4.795}, "cations": {"Mg": {"anions_around": 4.0, "median_bond_angstrom": 1.971}, "Sr": {"anions_around": 5.068, "median_bond_angstrom": 2.499}}, "largest_force_left_ev_angstrom": 0.042, "structure_from_learned_potential": {"lattice_angstrom": [[12.684, 0.0, 0.0], [0.0, 12.684, 0.0], [0.0, 0.0, 12.684]], "sites_fractional": [["Sr", 0.1764, 0.5736, 0.5601], ["O", 0.9465, 0.4029, 0.8532], ["O", 0.1639, 0.494, 0.8496], ["Sr", 0.7218, 0.2394, 0.6007], ["O", 0.7188, 0.1058, 0.2003], ["Mg", 0.9493, 0.1464, 0.5533], ["O", 0.3974, 0.8202, 0.4136], ["O", 0.9955, 0.7201, 0.9843], ["O", 0.9736, 0.034, 0.8554], ["Sr", 0.9932, 0.6038, 0.8332], ["O", 0.7199, 0.857, 0.6254], ["Mg", 0.5944, 0.2147, 0.8172], ["O", 0.5362, 0.079, 0.4404], ["Sr", 0.0295, 0.9165, 0.4036], ["Sr", 0.9914, 0.5887, 0.1116], ["Sr", 0.2517, 0.7489, 0.3008], ["Mg", 0.5028, 0.1724, 0.5567], ["Sr", 0.4752, 0.319, 0.0162], ["Sr", 0.5291, 0.8054, 0.2822], ["Sr", 0.574, 0.0522, 0.0877], ["Sr", 0.1305, 0.1479, 0.3036], ["O", 0.0001, 0.5074, 0.6071], ["O", 0.6359, 0.4236, 0.0372], ["Sr", 0.5913, 0.219, 0.3253], ["O", 0.5723, 0.6701, 0.0167], ["O", 0.3588, 0.3974, 0.1459], ["O", 0.1304, 0.2482, 0.8481], ["O", 0.8661, 0.4135, 0.1041], ["O", 0.7521, 0.8817, 0.8663], ["O", 0.4558, 0.885, 0.7263], ["O", 0.2014, 0.9603, 0.3295], ["Sr", 0.1951, 0.4044, 0.2487], ["Sr", 0.1033, 0.1244, 0.0013], ["O", 0.0206, 0.303, 0.2718], ["O", 0.1463, 0.9452, 0.048], ["O", 0.2282, 0.1671, 0.1392], ["Sr", 0.67, 0.4883, 0.4334], ["Sr", 0.6956, 0.9817, 0.4804], ["Sr", 0.0532, 0.3534, 0.6936], ["Sr", 0.4208, 0.7735, 0.0206], ["Sr", 0.5728, 0.5331, 0.888], ["Sr", 0.1194, 0.8411, 0.9001], ["O", 0.6147, 0.6234, 0.3152], ["O", 0.9369, 0.0054, 0.2736], ["O", 0.1018, 0.4247, 0.073], ["Sr", 0.0041, 0.8633, 0.1379], ["O", 0.8115, 0.8767, 0.1174], ["Sr", 0.3173, 0.5882, 0.7787], ["Sr", 0.8267, 0.0126, 0.9847], ["O", 0.0608, 0.7314, 0.4723], ["O", 0.4882, 0.1942, 0.1648], ["O", 0.6908, 0.151, 0.929], ["O", 0.4608, 0.916, 0.138], ["Sr", 0.3838, 0.0624, 0.7511], ["Mg", 0.8132, 0.4779, 0.2336], ["O", 0.9323, 0.1985, 0.0525], ["Sr", 0.5254, 0.5507, 0.1626], ["Sr", 0.7779, 0.7155, 0.2782], ["Mg", 0.9877, 0.3267, 0.1229], ["O", 0.3016, 0.4297, 0.6413], ["O", 0.7971, 0.6045, 0.1323], ["O", 0.3535, 0.1417, 0.588], ["Sr", 0.8029, 0.4473, 0.7375], ["Sr", 0.902, 0.6585, 0.5614], ["O", 0.134, 0.5173, 0.3863], ["Sr", 0.5052, 0.4302, 0.6497], ["O", 0.2851, 0.2521, 0.3389], ["O", 0.988, 0.7539, 0.7148], ["O", 0.5635, 0.3155, 0.5074], ["Sr", 0.3604, 0.0063, 0.4377], ["Mg", 0.7866, 0.9682, 0.236], ["O", 0.7702, 0.5792, 0.8732], ["O", 0.8173, 0.1369, 0.4728], ["Mg", 0.3198, 0.8266, 0.7635], ["O", 0.2877, 0.7434, 0.8877], ["O", 0.8897, 0.5639, 0.3523], ["Sr", 0.4552, 0.7543, 0.5812], ["Sr", 0.8843, 0.2199, 0.8628], ["Mg", 0.3482, 0.2466, 0.1987], ["Sr", 0.1264, 0.8355, 0.6185], ["Mg", 0.0343, 0.6325, 0.3575], ["Sr", 0.2626, 0.2865, 0.5158], ["Sr", 0.6252, 0.957, 0.7573], ["O", 0.7017, 0.8801, 0.3292], ["O", 0.22, 0.9467, 0.7561], ["O", 0.5888, 0.1282, 0.6815], ["Sr", 0.2878, 0.9908, 0.1553], ["Mg", 0.0826, 0.3875, 0.9231], ["O", 0.2793, 0.7257, 0.6457], ["O", 0.3568, 0.6656, 0.164], ["Sr", 0.7552, 0.7422, 0.996], ["O", 0.8991, 0.2349, 0.6752], ["O", 0.4443, 0.2096, 0.8586], ["Sr", 0.8836, 0.9092, 0.7267], ["Sr", 0.6838, 0.6943, 0.7198], ["Mg", 0.7708, 0.5019, 0.0172], ["Sr", 0.8642, 0.1853, 0.2978], ["O", 0.0634, 0.7178, 0.2375], ["O", 0.0748, 0.2405, 0.5239], ["Sr", 0.7401, 0.2691, 0.088], ["Sr", 0.3004, 0.3325, 0.8132], ["O", 0.7426, 0.359, 0.3057], ["O", 0.0084, 0.9994, 0.5823], ["Sr", 0.9826, 0.4015, 0.432], ["Sr", 0.2723, 0.5307, 0.0321], ["Sr", 0.101, 0.0898, 0.7266], ["O", 0.6443, 0.3504, 0.7586], ["O", 0.7401, 0.5602, 0.5965], ["O", 0.5119, 0.6119, 0.7082], ["O", 0.3985, 0.4641, 0.907]]}, "structure_after_r2scan": {"lattice_angstrom": [[12.315, -0.474, -0.239], [-0.474, 12.514, -0.012], [-0.239, -0.012, 13.271]], "sites_fractional": [["Sr", 0.199, 0.5809, 0.5443], ["O", 0.9557, 0.4055, 0.8394], ["O", 0.1794, 0.4784, 0.829], ["Sr", 0.7369, 0.2482, 0.6049], ["O", 0.7151, 0.103, 0.1981], ["Mg", 0.9576, 0.1438, 0.5458], ["O", 0.3916, 0.8007, 0.4304], ["O", 0.9999, 0.7187, 0.9851], ["O", 0.9783, 0.0201, 0.8646], ["Sr", 0.0499, 0.6171, 0.8376], ["O", 0.6902, 0.8654, 0.6347], ["Mg", 0.5983, 0.2096, 0.8094], ["O", 0.5328, 0.0663, 0.4383], ["Sr", 0.0139, 0.9164, 0.4067], ["Sr", 0.0408, 0.6043, 0.1167], ["Sr", 0.2286, 0.746, 0.3137], ["Mg", 0.5096, 0.1641, 0.5515], ["Sr", 0.4703, 0.3007, 0.0041], ["Sr", 0.5348, 0.7989, 0.3091], ["Sr", 0.5652, 0.0297, 0.0975], ["Sr", 0.1269, 0.1653, 0.3051], ["O", 0.0184, 0.5027, 0.5857], ["O", 0.6371, 0.4096, 0.0249], ["Sr", 0.5808, 0.2093, 0.3206], ["O", 0.4702, 0.6351, 0.0354], ["O", 0.3833, 0.402, 0.139], ["O", 0.1329, 0.2445, 0.8469], ["O", 0.8761, 0.421, 0.104], ["O", 0.7565, 0.8652, 0.8633], ["O", 0.4444, 0.8858, 0.7471], ["O", 0.1931, 0.9567, 0.3248], ["Sr", 0.2145, 0.4404, 0.2386], ["Sr", 0.1143, 0.1341, 0.0006], ["O", 0.0238, 0.3187, 0.2614], ["O", 0.1719, 0.9518, 0.053], ["O", 0.216, 0.1789, 0.1493], ["Sr", 0.6758, 0.4833, 0.4209], ["Sr", 0.699, 0.9844, 0.4859], ["Sr", 0.0627, 0.3605, 0.6879], ["Sr", 0.3461, 0.7665, 0.0504], ["Sr", 0.5637, 0.5556, 0.9073], ["Sr", 0.1039, 0.8662, 0.908], ["O", 0.6133, 0.6248, 0.3173], ["O", 0.9477, 0.0336, 0.2799], ["O", 0.115, 0.4234, 0.0553], ["Sr", 0.0247, 0.9002, 0.162], ["O", 0.8261, 0.8873, 0.121], ["Sr", 0.3317, 0.5857, 0.7745], ["Sr", 0.829, 0.0138, 0.9825], ["O", 0.0518, 0.737, 0.475], ["O", 0.4662, 0.169, 0.1621], ["O", 0.688, 0.1337, 0.9188], ["O", 0.4479, 0.8929, 0.1657], ["Sr", 0.3773, 0.0589, 0.7371], ["Mg", 0.8154, 0.4762, 0.2265], ["O", 0.9341, 0.2021, 0.0357], ["Sr", 0.5556, 0.5285, 0.1621], ["Sr", 0.7909, 0.72, 0.2681], ["Mg", 0.9969, 0.3314, 0.1138], ["O", 0.3158, 0.4387, 0.6295], ["O", 0.7656, 0.598, 0.133], ["O", 0.353, 0.1331, 0.5747], ["Sr", 0.8065, 0.4743, 0.7599], ["Sr", 0.8985, 0.6357, 0.5583], ["O", 0.1391, 0.5499, 0.369], ["Sr", 0.5421, 0.4437, 0.6484], ["O", 0.2956, 0.2882, 0.3322], ["O", 0.9538, 0.7389, 0.7129], ["O", 0.5709, 0.3103, 0.5069], ["Sr", 0.3511, 0.9855, 0.4463], ["Mg", 0.7957, 0.9757, 0.2368], ["O", 0.7612, 0.5846, 0.8919], ["O", 0.8186, 0.153, 0.4698], ["Mg", 0.3008, 0.8227, 0.7742], ["O", 0.2442, 0.7304, 0.8814], ["O", 0.8742, 0.5526, 0.3596], ["Sr", 0.4664, 0.7669, 0.6052], ["Sr", 0.8821, 0.2223, 0.8535], ["Mg", 0.3478, 0.2616, 0.1981], ["Sr", 0.1095, 0.8289, 0.6272], ["Mg", 0.0152, 0.6398, 0.3621], ["Sr", 0.2847, 0.2914, 0.5063], ["Sr", 0.6216, 0.9628, 0.7761], ["O", 0.725, 0.8828, 0.3375], ["O", 0.2051, 0.944, 0.7591], ["O", 0.5935, 0.1237, 0.676], ["Sr", 0.303, 0.0152, 0.176], ["Mg", 0.0924, 0.382, 0.9125], ["O", 0.2718, 0.7254, 0.6544], ["O", 0.2366, 0.6439, 0.1576], ["Sr", 0.8097, 0.7424, 0.9959], ["O", 0.9227, 0.2019, 0.6794], ["O", 0.4447, 0.1999, 0.8463], ["Sr", 0.8757, 0.9121, 0.723], ["Sr", 0.7069, 0.7046, 0.7329], ["Mg", 0.7752, 0.499, 0.0191], ["Sr", 0.857, 0.2021, 0.3019], ["O", 0.0117, 0.7407, 0.2543], ["O", 0.0819, 0.2481, 0.508], ["Sr", 0.743, 0.262, 0.0805], ["Sr", 0.3088, 0.3241, 0.7871], ["O", 0.7239, 0.3558, 0.2816], ["O", 0.9995, 0.9921, 0.5791], ["Sr", 0.0032, 0.4034, 0.4225], ["Sr", 0.2974, 0.5152, 0.0165], ["Sr", 0.0888, 0.0924, 0.733], ["O", 0.671, 0.3389, 0.7548], ["O", 0.7247, 0.542, 0.6005], ["O", 0.5262, 0.622, 0.726], ["O", 0.4085, 0.4399, 0.8899]]}, "run_times": ["r²SCAN and HSE06 on the channel's crystal in our DFT code (4 atoms): 11 s on 16 vCPUs (Intel Xeon).", "melt and quench of the insulator on the channel with PET-MAD, 10 runs (287 atoms): 663 to 1,899 s each on 16 vCPUs (AMD EPYC, Intel Xeon).", "r²SCAN relaxation of the stack in our DFT code, 10 runs (377 atoms): 468 to 1,275 s each on 16 vCPUs (AMD EPYC, Intel Xeon).", "melt, quench and vibrations of the glass with PET-MAD, on its energy's gradient, 6 runs (110 atoms): 3,801 to 3,908 s each on 4 vCPUs (AMD EPYC).", "r²SCAN relaxation of the glass in our DFT code, 6 runs (110 atoms): 100 to 618 s each on 16 vCPUs (AMD EPYC, Intel Xeon).", "levels of the glass in our DFT code, once with HSE06 and twice with dielectric-dependent PBE0, 6 runs (110 atoms): 324 to 875 s each on 16 vCPUs (AMD EPYC, Intel Xeon)."]}